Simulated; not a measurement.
{"formula": "Ca2LaSn", "space_group": "P4/mmm", "property": "relaxed structure and formation energy", "method": {"name": "r²SCAN", "program": "dft", "known_error": "On alloys and other crystals with few anions or none in our tests, it missed measured formation enthalpies by 0.05 eV per atom and volumes by 1.5% on average. Its competing phases and elements may have used any of our builds. Put on one zero, their energies agreed within 0.13 meV per atom in nine of ten, but about one magnetic run in fifty ended in another state."}, "notes": ["A learned potential took the relaxation's first steps, and DFT finished it. No distortion of lower symmetry was looked for, except any that an order of spins or orbitals brings, so the crystal may be unstable against one.", "The values with spin–orbit coupling rest on a further run, with no atom moved and the spins started along c. All the others leave it out.", "The hull is built from a list of measured and predicted phases of these elements, in the same method. Most of those were relaxed by a learned potential and then loosely by DFT, which in a few left the potential's cell as it was.", "The states at the Fermi level are averaged over about 0.1 eV.", "The formation energy is relative to fcc Ca, double hcp La and grey Sn.", "Our list of phases has no other structure of this formula, so none was compared.", "r²SCAN puts grey tin, the reference for Sn, about 0.1 eV per atom too far below white tin, the metal (against the real difference in Mehl et al., arXiv:2010.07168). So a metal's formation energy can be about 0.1 eV too high for each Sn atom, as our fit to measured intermetallics also finds, with a wide scatter. That changes its energy above the hull only where elemental Sn is a competing phase."], "caution": "Some of these results are doubtful; see the notes after them.", "structure": {"cell": {"a": 4.982, "c": 5.23}, "sites": [["Ca", "2e", 0, 0.5, 0.5], ["La", "1a", 0, 0, 0], ["Sn", "1c", 0.5, 0.5, 0]], "relaxed_in": "r²SCAN", "before_relaxation": {"source": "a calculated one from the Alexandria database", "space_group": "P4/mmm", "cell": {"a": 4.975, "c": 5.249}, "sites": [["Ca", "2e", 0, 0.5, 0.5], ["La", "1a", 0, 0, 0], ["Sn", "1c", 0.5, 0.5, 0]]}}, "values": {"formation_energy_eV_per_atom": -0.481, "energy_above_hull_meV_per_atom": 94, "cohesive_energy_eV_per_atom": 3.32, "band_gap_eV": 0.0, "states_at_fermi_level_per_eV_per_atom": 0.54, "unenhanced_sommerfeld_coefficient_mJ_per_K2_per_mol_of_atoms": 1.27, "density_g_per_cm3": 4.32, "volume_Å3_per_atom": 32.46, "magnetic_order": "antiferromagnetic", "kind_of_order_is_decided_in_this_method": true, "net_moment_μB_per_formula_unit": 0.0, "formation_energy_with_spin_orbit_eV_per_atom": -0.482, "band_gap_with_spin_orbit_eV": 0.0, "states_at_fermi_level_with_spin_orbit_per_eV_per_atom": 0.54, "dimensions_of_bonding": 3, "is_polar": false, "nearest_neighbours_Å": {"Ca–Ca": 3.52, "La–Sn": 3.52}, "neighbours": {"Ca": "4 Ca at 3.52 Å, 4 La at 3.61 Å and 4 Sn at 3.61 Å [cuboctahedron]", "La": "4 Sn at 3.52 Å and 8 Ca at 3.61 Å", "Sn": "4 La at 3.52 Å and 8 Ca at 3.61 Å [cuboctahedron]"}, "lowest_mixture_of_other_formulas": [{"formula": "Ca2Sn", "space_group": "Pnma", "share_of_atoms": 0.75, "formation_energy_eV_per_atom": -0.766, "structure_is_from": "the Materials Project"}, {"formula": "La", "share_of_atoms": 0.25}], "energy_above_that_mixture_meV_per_atom": 94}, "notes_on_the_results": {"notes": ["Only some starts reach its moments, and DFT often gives such a metal moments that the real one lacks, so this one's may not be real."]}, "run_times": {"relaxation_and_ground_state": ["The learned potential PET-MAD, first guess at the structure, which DFT may not use (4 atoms): 17 s on 4 vCPUs (AMD EPYC).", "r²SCAN single point, 10 runs: from 5 s (4 atoms, 256 k-points, light settings) to 17 s (8 atoms, 128 k-points, spin-polarised, light settings) on 4 vCPUs, summing to 1.9 min.", "r²SCAN single point (8 atoms, 800 k-points, spin-polarised): 18 s on 16 vCPUs (AMD EPYC).", "r²SCAN relaxation, 2 runs (4 atoms, 288 k-points, spin-polarised, 5 steps): 24 to 38 s each on 4 vCPUs.", "r²SCAN relaxation (4 atoms, 1,600 k-points, 4 steps): 9 s on 16 vCPUs (AMD EPYC).", "r²SCAN single point with band energies (8 atoms, 800 k-points, bands at 90 k-points, spin-polarised): 22 s on 16 vCPUs (AMD EPYC).", "r²SCAN single point with density of states (8 atoms, 75 k-points, 600-point k-mesh for the density of states, spin-polarised): 12 s on 16 vCPUs (AMD EPYC).", "r²SCAN+SOC single point with density of states (8 atoms, 75 k-points, 600-point k-mesh for the density of states): 24 s on 16 vCPUs (AMD EPYC).", "Together these used 36 vCPU-minutes."]}}